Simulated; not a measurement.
{"material": "amorphous Ba₀.₇Sc₀.₃O₁.₁₅ on 4H-SiC", "family": "amorphous insulators on GaN and silicon carbide", "design": {"channel": "4H-SiC", "host": "Ba", "guest": "Sc", "share": 0.3, "nitrogen": 0}, "what": "one periodic stack of amorphous Ba₀.₇Sc₀.₃O₁.₁₅ and 4H-SiC(0001), with two interfaces", "formula": "Ba28Sc12C120H24O58Si120", "method": "Quenched from the melt with the learned potential PET-MAD, and partly relaxed in r²SCAN with the channel's inner planes held. The barriers use this stack's line-up, HSE06 edges for the channel, and dielectric-dependent PBE0 edges for the vibrating glass. The channel is two mirrored halves, whose backs are capped with hydrogen and face each other across a gap.", "check_against_measurements": {"summary": "Barriers for holes were compared with 18 photoemission values from three groups, mostly of simple oxides on GaN. A change of insulator within one group's values was 0.63 eV off, against 1.03 eV for predicting no change, but among the metal oxides alone it was hardly better than predicting no change. Barriers for electrons failed the same check (1.6 eV off, no better than no change), and oxynitrides, the interface's own dipole and the other properties are unchecked.", "properties": {"barrier for holes": {"bar": "missed, with an error in a change of 0.63 eV, where 0.5 was allowed and predicting no change gives 1.03", "least_change_taken_as_resolved": "0.65 eV"}}, "failed": {"barrier for electrons": "an error in a change of 1.63 eV, against a bar of 0.50 and 1.60 for predicting no change"}}, "known_limit": "Against 12 measured cases on GaN and SiC, ten of this method's conduction edges were within about 0.8 eV, as often high as low. MgO's was about 3 eV too low, and that of an oxide of Al and Ti 1.5 eV too high. So a change in the barrier for electrons between insulators was no better than predicting none.", "caveats": ["By our own rule, a cell is partly crystallised if its cations' strongest Bragg peak is over half a perfect crystal's. Glassy ones have 0.15 to 0.4 of it, and some lie between.", "The hybrid's gaps of these glasses can miss those of real films by about 2 eV either way. Silica's is 9.9 eV against a measured 8.9 (Afanas'ev and Stesmans, 2000), and MgO's barriers on GaN are 2.3 eV for holes and 0.1 for electrons, against a measured 1.2 and 2.8 (Supardan and colleagues, 2019)."], "quench_ps": 13.8, "partly_crystallised": false, "strongest_bragg_peak_of_the_cations": 0.298, "barriers_ev": {"electrons": -0.162, "holes": 1.483}, "r2scan_gap_at_one_k_point_ev": 1.322, "largest_force_left_ev_angstrom": 0.084, "structure_from_learned_potential": {"lattice_angstrom": [[9.228, 5.328, 0.0], [-9.228, 5.328, 0.0], [0.0, 0.0, 52.587]], "sites_fractional": [["Si", 0.9976, 0.5006, 0.5219], ["Si", 0.1651, 0.8322, 0.5225], ["Si", 0.9994, 0.0012, 0.5137], ["Si", 0.1638, 0.3345, 0.5222], ["Si", 0.3329, 0.6671, 0.5228], ["Si", 0.3338, 0.1644, 0.5224], ["Si", 0.5041, 0.5037, 0.5237], ["Si", 0.6643, 0.8312, 0.5219], ["Si", 0.4988, 0.0009, 0.5234], ["Si", 0.6673, 0.3352, 0.5136], ["Si", 0.8303, 0.6701, 0.5211], ["Si", 0.8387, 0.1761, 0.5224], ["C", 0.1648, 0.6666, 0.5097], ["C", 0.3322, 0.9988, 0.5099], ["C", 0.1682, 0.1682, 0.5093], ["C", 0.335, 0.4994, 0.5105], ["C", 0.5003, 0.8358, 0.51], ["C", 0.4988, 0.3342, 0.5096], ["C", 0.6653, 0.6671, 0.5089], ["C", 0.8323, 0.0036, 0.5098], ["C", 0.6676, 0.1672, 0.5095], ["C", 0.8332, 0.5043, 0.5086], ["C", 0.9993, 0.8335, 0.5088], ["C", 0.0006, 0.337, 0.5088], ["Si", 0.1672, 0.6666, 0.4739], ["Si", 0.3331, 0.9989, 0.474], ["Si", 0.1678, 0.1676, 0.4728], ["Si", 0.3339, 0.5007, 0.4743], ["Si", 0.499, 0.8331, 0.4741], ["Si", 0.499, 0.3337, 0.4729], ["Si", 0.6652, 0.6663, 0.4734], ["Si", 0.8323, 0.0007, 0.4729], ["Si", 0.6666, 0.1657, 0.4729], ["Si", 0.834, 0.5013, 0.4725], ["Si", 0.0002, 0.8328, 0.4726], ["Si", 0.0007, 0.3347, 0.4734], ["C", 0.1667, 0.5, 0.4614], ["C", 0.3333, 0.8333, 0.4614], ["C", 0.1667, 1.0, 0.4614], ["C", 0.3333, 0.3333, 0.4614], ["C", 0.5, 0.6667, 0.4614], ["C", 0.5, 0.1667, 0.4614], ["C", 0.6667, 0.5, 0.4614], ["C", 0.8333, 0.8333, 0.4614], ["C", 0.6667, 1.0, 0.4614], ["C", 0.8333, 0.3333, 0.4614], ["C", 0.0, 0.6667, 0.4614], ["C", 0.0, 0.1667, 0.4614], ["Si", 0.1667, 0.5, 0.4254], ["Si", 0.3333, 0.8333, 0.4254], ["Si", 0.1667, 1.0, 0.4254], ["Si", 0.3333, 0.3333, 0.4254], ["Si", 0.5, 0.6667, 0.4254], ["Si", 0.5, 0.1667, 0.4254], ["Si", 0.6667, 0.5, 0.4254], ["Si", 0.8333, 0.8333, 0.4254], ["Si", 0.6667, 1.0, 0.4254], ["Si", 0.8333, 0.3333, 0.4254], ["Si", 0.0, 0.6667, 0.4254], ["Si", 0.0, 0.1667, 0.4254], ["C", 0.1667, 0.6667, 0.4134], ["C", 0.3333, 0.0, 0.4134], ["C", 0.1667, 0.1667, 0.4134], ["C", 0.3333, 0.5, 0.4134], ["C", 0.5, 0.8333, 0.4134], ["C", 0.5, 0.3333, 0.4134], ["C", 0.6667, 0.6667, 0.4134], ["C", 0.8333, 0.0, 0.4134], ["C", 0.6667, 0.1667, 0.4134], ["C", 0.8333, 0.5, 0.4134], ["C", 0.0, 0.8333, 0.4134], ["C", 0.0, 0.3333, 0.4134], ["Si", 0.1667, 0.6667, 0.3775], ["Si", 0.3333, 0.0, 0.3775], ["Si", 0.1667, 0.1667, 0.3775], ["Si", 0.3333, 0.5, 0.3775], ["Si", 0.5, 0.8333, 0.3775], ["Si", 0.5, 0.3333, 0.3775], ["Si", 0.6667, 0.6667, 0.3775], ["Si", 0.8333, 0.0, 0.3775], ["Si", 0.6667, 0.1667, 0.3775], ["Si", 0.8333, 0.5, 0.3775], ["Si", 0.0, 0.8333, 0.3775], ["Si", 0.0, 0.3333, 0.3775], ["C", 1.0, 0.5, 0.3656], ["C", 0.1667, 0.8333, 0.3656], ["C", 0.0, 0.0, 0.3656], ["C", 0.1667, 0.3333, 0.3656], ["C", 0.3333, 0.6667, 0.3656], ["C", 0.3333, 0.1667, 0.3656], ["C", 0.5, 0.5, 0.3656], ["C", 0.6667, 0.8333, 0.3656], ["C", 0.5, 1.0, 0.3656], ["C", 0.6667, 0.3333, 0.3656], ["C", 0.8333, 0.6667, 0.3656], ["C", 0.8333, 0.1667, 0.3656], ["Si", 1.0, 0.5, 0.3296], ["Si", 0.1667, 0.8333, 0.3296], ["Si", 0.0, 0.0, 0.3296], ["Si", 0.1667, 0.3333, 0.3296], ["Si", 0.3333, 0.6667, 0.3296], ["Si", 0.3333, 0.1667, 0.3296], ["Si", 0.5, 0.5, 0.3296], ["Si", 0.6667, 0.8333, 0.3296], ["Si", 0.5, 1.0, 0.3296], ["Si", 0.6667, 0.3333, 0.3296], ["Si", 0.8333, 0.6667, 0.3296], ["Si", 0.8333, 0.1667, 0.3296], ["C", 0.1667, 0.6667, 0.3176], ["C", 0.3333, 0.0, 0.3176], ["C", 0.1667, 0.1667, 0.3176], ["C", 0.3333, 0.5, 0.3176], ["C", 0.5, 0.8333, 0.3176], ["C", 0.5, 0.3333, 0.3176], ["C", 0.6667, 0.6667, 0.3176], ["C", 0.8333, 0.0, 0.3176], ["C", 0.6667, 0.1667, 0.3176], ["C", 0.8333, 0.5, 0.3176], ["C", 0.0, 0.8333, 0.3176], ["C", 0.0, 0.3333, 0.3176], ["H", 0.1667, 0.6667, 0.2973], ["H", 0.3333, 0.0, 0.2973], ["H", 0.1667, 0.1667, 0.2973], ["H", 0.3333, 0.5, 0.2973], ["H", 0.5, 0.8333, 0.2973], ["H", 0.5, 0.3333, 0.2973], ["H", 0.6667, 0.6667, 0.2973], ["H", 0.8333, 0.0, 0.2973], ["H", 0.6667, 0.1667, 0.2973], ["H", 0.8333, 0.5, 0.2973], ["H", 0.0, 0.8333, 0.2973], ["H", 0.0, 0.3333, 0.2973], ["Si", 0.0048, 0.5037, 0.9996], ["Si", 0.1655, 0.8351, 0.0079], ["Si", 0.0002, 0.0053, 0.9975], ["Si", 0.1632, 0.3335, 0.9984], ["Si", 0.3358, 0.6784, 0.9989], ["Si", 0.3338, 0.1716, 0.9976], ["Si", 0.4982, 0.5045, 0.9992], ["Si", 0.6669, 0.8344, 0.9993], ["Si", 0.5031, 0.0045, 1.0], ["Si", 0.6651, 0.3351, 0.9996], ["Si", 0.8373, 0.6639, 0.9987], ["Si", 0.8311, 0.1697, 0.9994], ["C", 0.1679, 0.6699, 0.0132], ["C", 0.334, 0.0039, 0.0113], ["C", 0.167, 0.1681, 0.0107], ["C", 0.3305, 0.5046, 0.0106], ["C", 0.5029, 0.8381, 0.0122], ["C", 0.498, 0.3359, 0.0115], ["C", 0.6694, 0.6681, 0.0109], ["C", 0.8342, 0.0026, 0.0111], ["C", 0.6665, 0.1697, 0.0122], ["C", 0.8349, 0.4995, 0.0119], ["C", 0.9988, 0.8376, 0.0115], ["C", 0.999, 0.3341, 0.0117], ["Si", 0.1669, 0.666, 0.0489], ["Si", 0.3344, 0.0018, 0.0483], ["Si", 0.1668, 0.1675, 0.047], ["Si", 0.3328, 0.5007, 0.047], ["Si", 0.5011, 0.834, 0.0477], ["Si", 0.4993, 0.3341, 0.0474], ["Si", 0.6668, 0.6664, 0.0472], ["Si", 0.8337, 0.0009, 0.0473], ["Si", 0.6674, 0.1673, 0.0478], ["Si", 0.833, 0.4993, 0.0475], ["Si", 0.9985, 0.8342, 0.0483], ["Si", 0.9994, 0.3329, 0.0475], ["C", 0.1667, 0.5, 0.0597], ["C", 0.3333, 0.8333, 0.0597], ["C", 0.1667, 1.0, 0.0597], ["C", 0.3333, 0.3333, 0.0597], ["C", 0.5, 0.6667, 0.0597], ["C", 0.5, 0.1667, 0.0597], ["C", 0.6667, 0.5, 0.0597], ["C", 0.8333, 0.8333, 0.0597], ["C", 0.6667, 1.0, 0.0597], ["C", 0.8333, 0.3333, 0.0597], ["C", 0.0, 0.6667, 0.0597], ["C", 0.0, 0.1667, 0.0597], ["Si", 0.1667, 0.5, 0.0958], ["Si", 0.3333, 0.8333, 0.0958], ["Si", 0.1667, 1.0, 0.0958], ["Si", 0.3333, 0.3333, 0.0958], ["Si", 0.5, 0.6667, 0.0958], ["Si", 0.5, 0.1667, 0.0958], ["Si", 0.6667, 0.5, 0.0958], ["Si", 0.8333, 0.8333, 0.0958], ["Si", 0.6667, 1.0, 0.0958], ["Si", 0.8333, 0.3333, 0.0958], ["Si", 0.0, 0.6667, 0.0958], ["Si", 0.0, 0.1667, 0.0958], ["C", 0.1667, 0.6667, 0.1078], ["C", 0.3333, 0.0, 0.1078], ["C", 0.1667, 0.1667, 0.1078], ["C", 0.3333, 0.5, 0.1078], ["C", 0.5, 0.8333, 0.1078], ["C", 0.5, 0.3333, 0.1078], ["C", 0.6667, 0.6667, 0.1078], ["C", 0.8333, 0.0, 0.1078], ["C", 0.6667, 0.1667, 0.1078], ["C", 0.8333, 0.5, 0.1078], ["C", 0.0, 0.8333, 0.1078], ["C", 0.0, 0.3333, 0.1078], ["Si", 0.1667, 0.6667, 0.1436], ["Si", 0.3333, 0.0, 0.1436], ["Si", 0.1667, 0.1667, 0.1436], ["Si", 0.3333, 0.5, 0.1436], ["Si", 0.5, 0.8333, 0.1436], ["Si", 0.5, 0.3333, 0.1436], ["Si", 0.6667, 0.6667, 0.1436], ["Si", 0.8333, 0.0, 0.1436], ["Si", 0.6667, 0.1667, 0.1436], ["Si", 0.8333, 0.5, 0.1436], ["Si", 0.0, 0.8333, 0.1436], ["Si", 0.0, 0.3333, 0.1436], ["C", 1.0, 0.5, 0.1555], ["C", 0.1667, 0.8333, 0.1555], ["C", 0.0, 0.0, 0.1555], ["C", 0.1667, 0.3333, 0.1555], ["C", 0.3333, 0.6667, 0.1555], ["C", 0.3333, 0.1667, 0.1555], ["C", 0.5, 0.5, 0.1555], ["C", 0.6667, 0.8333, 0.1555], ["C", 0.5, 1.0, 0.1555], ["C", 0.6667, 0.3333, 0.1555], ["C", 0.8333, 0.6667, 0.1555], ["C", 0.8333, 0.1667, 0.1555], ["Si", 1.0, 0.5, 0.1915], ["Si", 0.1667, 0.8333, 0.1915], ["Si", 0.0, 0.0, 0.1915], ["Si", 0.1667, 0.3333, 0.1915], ["Si", 0.3333, 0.6667, 0.1915], ["Si", 0.3333, 0.1667, 0.1915], ["Si", 0.5, 0.5, 0.1915], ["Si", 0.6667, 0.8333, 0.1915], ["Si", 0.5, 1.0, 0.1915], ["Si", 0.6667, 0.3333, 0.1915], ["Si", 0.8333, 0.6667, 0.1915], ["Si", 0.8333, 0.1667, 0.1915], ["C", 0.1667, 0.6667, 0.2035], ["C", 0.3333, 0.0, 0.2035], ["C", 0.1667, 0.1667, 0.2035], ["C", 0.3333, 0.5, 0.2035], ["C", 0.5, 0.8333, 0.2035], ["C", 0.5, 0.3333, 0.2035], ["C", 0.6667, 0.6667, 0.2035], ["C", 0.8333, 0.0, 0.2035], ["C", 0.6667, 0.1667, 0.2035], ["C", 0.8333, 0.5, 0.2035], ["C", 0.0, 0.8333, 0.2035], ["C", 0.0, 0.3333, 0.2035], ["H", 0.1667, 0.6667, 0.2239], ["H", 0.3333, 0.0, 0.2239], ["H", 0.1667, 0.1667, 0.2239], ["H", 0.3333, 0.5, 0.2239], ["H", 0.5, 0.8333, 0.2239], ["H", 0.5, 0.3333, 0.2239], ["H", 0.6667, 0.6667, 0.2239], ["H", 0.8333, 0.0, 0.2239], ["H", 0.6667, 0.1667, 0.2239], ["H", 0.8333, 0.5, 0.2239], ["H", 0.0, 0.8333, 0.2239], ["H", 0.0, 0.3333, 0.2239], ["O", 0.9689, 0.4935, 0.552], ["Sc", 0.9198, 0.8159, 0.6242], ["O", 0.4549, 0.3268, 0.7418], ["O", 0.5435, 0.6763, 0.6061], ["O", 0.184, 0.1543, 0.7756], ["O", 0.9751, 0.2502, 0.8018], ["Ba", 0.3892, 0.1099, 0.8421], ["Ba", 0.2011, 0.1176, 0.7206], ["O", 0.7856, 0.2781, 0.6064], ["O", 0.0008, 0.5875, 0.6859], ["Ba", 0.8611, 0.4238, 0.938], ["Sc", 0.3988, 0.2872, 0.7775], ["O", 0.5282, 0.2623, 0.8031], ["O", 0.3317, 0.6674, 0.553], ["Sc", 0.9523, 0.3898, 0.6969], ["O", 0.1444, 0.3157, 0.5522], ["O", 0.5766, 0.0468, 0.6748], ["Ba", 0.2968, 0.5256, 0.9365], ["O", 0.3498, 0.3046, 0.681], ["Sc", 0.9807, 0.6588, 0.5777], ["O", 0.0355, 0.5216, 0.9698], ["O", 0.1442, 0.8245, 0.553], ["Ba", 0.5245, 0.4734, 0.6437], ["Ba", 0.9409, 0.8076, 0.6895], ["Ba", 0.6183, 0.8348, 0.6464], ["Ba", 0.8751, 0.2995, 0.8749], ["O", 0.9952, 0.0069, 0.9663], ["Sc", 0.6083, 0.4707, 0.8903], ["Ba", 0.6991, 0.0108, 0.5865], ["Ba", 0.0002, 0.2509, 0.7508], ["O", 0.0852, 0.9087, 0.9028], ["Ba", 0.5665, 0.5063, 0.8288], ["O", 0.512, 0.7229, 0.6875], ["O", 0.8414, 0.1887, 0.5527], ["O", 0.1458, 0.3177, 0.9676], ["O", 0.0736, 0.5536, 0.5973], ["O", 0.8415, 0.8864, 0.5979], ["O", 0.6699, 0.6724, 0.8766], ["Sc", 0.6193, 0.9628, 0.9466], ["O", 0.7847, 0.6927, 0.652], ["Ba", 0.2605, 0.9012, 0.9428], ["O", 0.502, 0.0144, 0.9693], ["O", 0.3485, 0.4037, 0.8019], ["Ba", 0.4001, 0.495, 0.713], ["Sc", 0.6811, 0.1758, 0.6442], ["Ba", 0.567, 0.2515, 0.7012], ["Ba", 0.1919, 0.186, 0.8902], ["O", 0.3425, 0.1697, 0.9667], ["O", 0.6286, 0.3185, 0.6529], ["O", 0.4682, 0.8747, 0.9195], ["Sc", 0.1451, 0.2262, 0.8092], ["O", 0.1369, 0.431, 0.7139], ["Sc", 0.9611, 0.3479, 0.5833], ["O", 0.8378, 0.6774, 0.5515], ["O", 0.5261, 0.5072, 0.5543], ["Ba", 0.5603, 0.2895, 0.5837], ["O", 0.8061, 0.4854, 0.8757], ["O", 0.0517, 0.2603, 0.6038], ["O", 0.1484, 0.1184, 0.8397], ["O", 0.338, 0.1727, 0.5525], ["O", 0.7889, 0.022, 0.9215], ["O", 0.4903, 0.5058, 0.9681], ["O", 0.4708, 0.3352, 0.8626], ["O", 0.6763, 0.8281, 0.5521], ["Ba", 0.0976, 0.2332, 0.6504], ["O", 0.887, 0.2748, 0.664], ["O", 0.6623, 0.1028, 0.8514], ["O", 0.5223, 0.0082, 0.6222], ["Ba", 0.9115, 0.5148, 0.6375], ["O", 0.8216, 0.1665, 0.9677], ["Ba", 0.3232, 0.8279, 0.5882], ["Ba", 0.1189, 0.0857, 0.5824], ["O", 0.4085, 0.3649, 0.9149], ["O", 0.6621, 0.835, 0.9682], ["Ba", 0.9441, 0.7646, 0.8683], ["Ba", 0.694, 0.9889, 0.7101], ["Sc", 0.5067, 0.3616, 0.9474], ["O", 0.9375, 0.0354, 0.7164], ["O", 0.0357, 0.9766, 0.6492], ["Ba", 0.3097, 0.4776, 0.5867], ["O", 0.7948, 0.5978, 0.5991], ["O", 0.3345, 0.7071, 0.969], ["O", 0.8035, 0.2683, 0.7228], ["O", 0.0897, 0.8224, 0.606], ["Ba", 0.8139, 0.7796, 0.9344], ["Ba", 0.7177, 0.1735, 0.8077], ["Ba", 0.2704, 0.7407, 0.6964], ["O", 0.6843, 0.4946, 0.9252], ["Ba", 0.6164, 0.8912, 0.8831], ["O", 0.0472, 0.3008, 0.9146], ["Ba", 0.3187, 0.0572, 0.6474], ["Sc", 0.9743, 0.1652, 0.945], ["O", 0.6568, 0.333, 0.9688], ["Sc", 0.6937, 0.6944, 0.5797], ["O", 0.8654, 0.6681, 0.9689], ["O", 0.3552, 0.2583, 0.6132], ["O", 0.5074, 0.0158, 0.5537], ["O", 0.2343, 0.9451, 0.6959]]}, "structure_after_r2scan": {"lattice_angstrom": [[9.228, 5.328, 0.0], [-9.228, 5.328, 0.0], [0.0, 0.0, 52.587]], "sites_fractional": [["Si", 0.9975, 0.4971, 0.5217], ["Si", 0.1664, 0.8301, 0.5227], ["Si", 0.9993, 0.9993, 0.5139], ["Si", 0.1618, 0.3311, 0.5221], ["Si", 0.3332, 0.6633, 0.5232], ["Si", 0.3342, 0.1632, 0.5222], ["Si", 0.5056, 0.5007, 0.5234], ["Si", 0.665, 0.8276, 0.5224], ["Si", 0.4988, 0.9983, 0.5236], ["Si", 0.6677, 0.3332, 0.5137], ["Si", 0.8316, 0.6679, 0.5213], ["Si", 0.8374, 0.1728, 0.5223], ["C", 0.1656, 0.6643, 0.51], ["C", 0.3327, 0.997, 0.5101], ["C", 0.168, 0.1663, 0.5092], ["C", 0.3348, 0.4964, 0.5107], ["C", 0.5006, 0.8329, 0.5104], ["C", 0.4993, 0.332, 0.5093], ["C", 0.6666, 0.6652, 0.509], ["C", 0.8315, 0.0007, 0.51], ["C", 0.6669, 0.1649, 0.5095], ["C", 0.8338, 0.5021, 0.5086], ["C", 0.0004, 0.8322, 0.509], ["C", 0.9997, 0.3341, 0.5087], ["Si", 0.1674, 0.6662, 0.4741], ["Si", 0.3331, 0.9984, 0.4741], ["Si", 0.1674, 0.1669, 0.4728], ["Si", 0.3339, 0.5001, 0.4744], ["Si", 0.4991, 0.8324, 0.4744], ["Si", 0.4993, 0.3333, 0.4729], ["Si", 0.6655, 0.666, 0.4736], ["Si", 0.8324, 0.0002, 0.4731], ["Si", 0.6665, 0.1656, 0.473], ["Si", 0.8337, 0.5009, 0.4726], ["Si", 0.0003, 0.8328, 0.4727], ["Si", 0.0006, 0.3343, 0.4735], ["C", 0.1667, 0.5, 0.4614], ["C", 0.3333, 0.8333, 0.4614], ["C", 0.1667, 1.0, 0.4614], ["C", 0.3333, 0.3333, 0.4614], ["C", 0.5, 0.6667, 0.4614], ["C", 0.5, 0.1667, 0.4614], ["C", 0.6667, 0.5, 0.4614], ["C", 0.8333, 0.8333, 0.4614], ["C", 0.6667, 1.0, 0.4614], ["C", 0.8333, 0.3333, 0.4614], ["C", 0.0, 0.6667, 0.4614], ["C", 0.0, 0.1667, 0.4614], ["Si", 0.1667, 0.5, 0.4254], ["Si", 0.3333, 0.8333, 0.4254], ["Si", 0.1667, 1.0, 0.4254], ["Si", 0.3333, 0.3333, 0.4254], ["Si", 0.5, 0.6667, 0.4254], ["Si", 0.5, 0.1667, 0.4254], ["Si", 0.6667, 0.5, 0.4254], ["Si", 0.8333, 0.8333, 0.4254], ["Si", 0.6667, 1.0, 0.4254], ["Si", 0.8333, 0.3333, 0.4254], ["Si", 0.0, 0.6667, 0.4254], ["Si", 0.0, 0.1667, 0.4254], ["C", 0.1667, 0.6667, 0.4134], ["C", 0.3333, 0.0, 0.4134], ["C", 0.1667, 0.1667, 0.4134], ["C", 0.3333, 0.5, 0.4134], ["C", 0.5, 0.8333, 0.4134], ["C", 0.5, 0.3333, 0.4134], ["C", 0.6667, 0.6667, 0.4134], ["C", 0.8333, 0.0, 0.4134], ["C", 0.6667, 0.1667, 0.4134], ["C", 0.8333, 0.5, 0.4134], ["C", 0.0, 0.8333, 0.4134], ["C", 0.0, 0.3333, 0.4134], ["Si", 0.1667, 0.6667, 0.3775], ["Si", 0.3333, 0.0, 0.3775], ["Si", 0.1667, 0.1667, 0.3775], ["Si", 0.3333, 0.5, 0.3775], ["Si", 0.5, 0.8333, 0.3775], ["Si", 0.5, 0.3333, 0.3775], ["Si", 0.6667, 0.6667, 0.3775], ["Si", 0.8333, 0.0, 0.3775], ["Si", 0.6667, 0.1667, 0.3775], ["Si", 0.8333, 0.5, 0.3775], ["Si", 0.0, 0.8333, 0.3775], ["Si", 0.0, 0.3333, 0.3775], ["C", 1.0, 0.5, 0.3656], ["C", 0.1667, 0.8333, 0.3656], ["C", 0.0, 0.0, 0.3656], ["C", 0.1667, 0.3333, 0.3656], ["C", 0.3333, 0.6667, 0.3656], ["C", 0.3333, 0.1667, 0.3656], ["C", 0.5, 0.5, 0.3656], ["C", 0.6667, 0.8333, 0.3656], ["C", 0.5, 1.0, 0.3656], ["C", 0.6667, 0.3333, 0.3656], ["C", 0.8333, 0.6667, 0.3656], ["C", 0.8333, 0.1667, 0.3656], ["Si", 1.0, 0.5, 0.3296], ["Si", 0.1667, 0.8333, 0.3296], ["Si", 0.0, 0.0, 0.3296], ["Si", 0.1667, 0.3333, 0.3296], ["Si", 0.3333, 0.6667, 0.3296], ["Si", 0.3333, 0.1667, 0.3296], ["Si", 0.5, 0.5, 0.3296], ["Si", 0.6667, 0.8333, 0.3296], ["Si", 0.5, 1.0, 0.3296], ["Si", 0.6667, 0.3333, 0.3296], ["Si", 0.8333, 0.6667, 0.3296], ["Si", 0.8333, 0.1667, 0.3296], ["C", 0.1667, 0.6667, 0.3176], ["C", 0.3333, 0.0, 0.3176], ["C", 0.1667, 0.1667, 0.3176], ["C", 0.3333, 0.5, 0.3176], ["C", 0.5, 0.8333, 0.3176], ["C", 0.5, 0.3333, 0.3176], ["C", 0.6667, 0.6667, 0.3176], ["C", 0.8333, 0.0, 0.3176], ["C", 0.6667, 0.1667, 0.3176], ["C", 0.8333, 0.5, 0.3176], ["C", 0.0, 0.8333, 0.3176], ["C", 0.0, 0.3333, 0.3176], ["H", 0.1667, 0.6667, 0.2973], ["H", 0.3333, 0.0, 0.2973], ["H", 0.1667, 0.1667, 0.2973], ["H", 0.3333, 0.5, 0.2973], ["H", 0.5, 0.8333, 0.2973], ["H", 0.5, 0.3333, 0.2973], ["H", 0.6667, 0.6667, 0.2973], ["H", 0.8333, 0.0, 0.2973], ["H", 0.6667, 0.1667, 0.2973], ["H", 0.8333, 0.5, 0.2973], ["H", 0.0, 0.8333, 0.2973], ["H", 0.0, 0.3333, 0.2973], ["Si", 0.0045, 0.5022, 0.9996], ["Si", 0.1645, 0.8329, 0.0084], ["Si", 0.9992, 0.0034, 0.9981], ["Si", 0.1622, 0.3311, 0.999], ["Si", 0.335, 0.6746, 0.9993], ["Si", 0.3323, 0.1681, 0.9984], ["Si", 0.4966, 0.5015, 0.9994], ["Si", 0.6663, 0.8328, 0.9994], ["Si", 0.5025, 0.0018, 1.0], ["Si", 0.6649, 0.3333, 0.9998], ["Si", 0.8372, 0.6627, 0.999], ["Si", 0.8301, 0.1676, 0.9994], ["C", 0.1672, 0.6681, 0.0132], ["C", 0.3336, 0.0014, 0.0115], ["C", 0.1663, 0.1664, 0.0111], ["C", 0.3297, 0.5021, 0.0109], ["C", 0.5022, 0.8358, 0.0122], ["C", 0.4979, 0.3341, 0.0115], ["C", 0.6685, 0.6662, 0.0108], ["C", 0.8331, 0.001, 0.0112], ["C", 0.6657, 0.1678, 0.012], ["C", 0.8345, 0.498, 0.0118], ["C", 0.9982, 0.8361, 0.0117], ["C", 0.9981, 0.3325, 0.0117], ["Si", 0.1667, 0.6658, 0.0489], ["Si", 0.3342, 0.001, 0.0485], ["Si", 0.1665, 0.1671, 0.0472], ["Si", 0.3327, 0.5002, 0.0471], ["Si", 0.5011, 0.8337, 0.0477], ["Si", 0.4993, 0.3338, 0.0474], ["Si", 0.6667, 0.6659, 0.0471], ["Si", 0.8335, 0.0007, 0.0472], ["Si", 0.6672, 0.1668, 0.0477], ["Si", 0.8328, 0.4987, 0.0475], ["Si", 0.9986, 0.834, 0.0484], ["Si", 0.9989, 0.3325, 0.0474], ["C", 0.1667, 0.5, 0.0597], ["C", 0.3333, 0.8333, 0.0597], ["C", 0.1667, 1.0, 0.0597], ["C", 0.3333, 0.3333, 0.0597], ["C", 0.5, 0.6667, 0.0597], ["C", 0.5, 0.1667, 0.0597], ["C", 0.6667, 0.5, 0.0597], ["C", 0.8333, 0.8333, 0.0597], ["C", 0.6667, 1.0, 0.0597], ["C", 0.8333, 0.3333, 0.0597], ["C", 0.0, 0.6667, 0.0597], ["C", 0.0, 0.1667, 0.0597], ["Si", 0.1667, 0.5, 0.0958], ["Si", 0.3333, 0.8333, 0.0958], ["Si", 0.1667, 1.0, 0.0958], ["Si", 0.3333, 0.3333, 0.0958], ["Si", 0.5, 0.6667, 0.0958], ["Si", 0.5, 0.1667, 0.0958], ["Si", 0.6667, 0.5, 0.0958], ["Si", 0.8333, 0.8333, 0.0958], ["Si", 0.6667, 1.0, 0.0958], ["Si", 0.8333, 0.3333, 0.0958], ["Si", 0.0, 0.6667, 0.0958], ["Si", 0.0, 0.1667, 0.0958], ["C", 0.1667, 0.6667, 0.1078], ["C", 0.3333, 0.0, 0.1078], ["C", 0.1667, 0.1667, 0.1078], ["C", 0.3333, 0.5, 0.1078], ["C", 0.5, 0.8333, 0.1078], ["C", 0.5, 0.3333, 0.1078], ["C", 0.6667, 0.6667, 0.1078], ["C", 0.8333, 0.0, 0.1078], ["C", 0.6667, 0.1667, 0.1078], ["C", 0.8333, 0.5, 0.1078], ["C", 0.0, 0.8333, 0.1078], ["C", 0.0, 0.3333, 0.1078], ["Si", 0.1667, 0.6667, 0.1436], ["Si", 0.3333, 0.0, 0.1436], ["Si", 0.1667, 0.1667, 0.1436], ["Si", 0.3333, 0.5, 0.1436], ["Si", 0.5, 0.8333, 0.1436], ["Si", 0.5, 0.3333, 0.1436], ["Si", 0.6667, 0.6667, 0.1436], ["Si", 0.8333, 0.0, 0.1436], ["Si", 0.6667, 0.1667, 0.1436], ["Si", 0.8333, 0.5, 0.1436], ["Si", 0.0, 0.8333, 0.1436], ["Si", 0.0, 0.3333, 0.1436], ["C", 1.0, 0.5, 0.1555], ["C", 0.1667, 0.8333, 0.1555], ["C", 0.0, 0.0, 0.1555], ["C", 0.1667, 0.3333, 0.1555], ["C", 0.3333, 0.6667, 0.1555], ["C", 0.3333, 0.1667, 0.1555], ["C", 0.5, 0.5, 0.1555], ["C", 0.6667, 0.8333, 0.1555], ["C", 0.5, 1.0, 0.1555], ["C", 0.6667, 0.3333, 0.1555], ["C", 0.8333, 0.6667, 0.1555], ["C", 0.8333, 0.1667, 0.1555], ["Si", 1.0, 0.5, 0.1915], ["Si", 0.1667, 0.8333, 0.1915], ["Si", 0.0, 0.0, 0.1915], ["Si", 0.1667, 0.3333, 0.1915], ["Si", 0.3333, 0.6667, 0.1915], ["Si", 0.3333, 0.1667, 0.1915], ["Si", 0.5, 0.5, 0.1915], ["Si", 0.6667, 0.8333, 0.1915], ["Si", 0.5, 1.0, 0.1915], ["Si", 0.6667, 0.3333, 0.1915], ["Si", 0.8333, 0.6667, 0.1915], ["Si", 0.8333, 0.1667, 0.1915], ["C", 0.1667, 0.6667, 0.2035], ["C", 0.3333, 0.0, 0.2035], ["C", 0.1667, 0.1667, 0.2035], ["C", 0.3333, 0.5, 0.2035], ["C", 0.5, 0.8333, 0.2035], ["C", 0.5, 0.3333, 0.2035], ["C", 0.6667, 0.6667, 0.2035], ["C", 0.8333, 0.0, 0.2035], ["C", 0.6667, 0.1667, 0.2035], ["C", 0.8333, 0.5, 0.2035], ["C", 0.0, 0.8333, 0.2035], ["C", 0.0, 0.3333, 0.2035], ["H", 0.1667, 0.6667, 0.2239], ["H", 0.3333, 0.0, 0.2239], ["H", 0.1667, 0.1667, 0.2239], ["H", 0.3333, 0.5, 0.2239], ["H", 0.5, 0.8333, 0.2239], ["H", 0.5, 0.3333, 0.2239], ["H", 0.6667, 0.6667, 0.2239], ["H", 0.8333, 0.0, 0.2239], ["H", 0.6667, 0.1667, 0.2239], ["H", 0.8333, 0.5, 0.2239], ["H", 0.0, 0.8333, 0.2239], ["H", 0.0, 0.3333, 0.2239], ["O", 0.9686, 0.4854, 0.552], ["Sc", 0.9196, 0.7899, 0.6251], ["O", 0.4372, 0.269, 0.743], ["O", 0.5447, 0.6407, 0.6069], ["O", 0.1778, 0.0758, 0.7777], ["O", 0.9609, 0.1706, 0.801], ["Ba", 0.3841, 0.053, 0.8437], ["Ba", 0.1976, 0.0677, 0.7202], ["O", 0.794, 0.2639, 0.6066], ["O", 0.9999, 0.555, 0.6891], ["Ba", 0.86, 0.437, 0.938], ["Sc", 0.3872, 0.2172, 0.7788], ["O", 0.5219, 0.1957, 0.804], ["O", 0.3326, 0.6576, 0.5535], ["Sc", 0.9514, 0.352, 0.6975], ["O", 0.1359, 0.3083, 0.5521], ["O", 0.6287, 0.0161, 0.6742], ["Ba", 0.2952, 0.5155, 0.9372], ["O", 0.3468, 0.259, 0.6799], ["Sc", 0.9863, 0.6475, 0.5776], ["O", 0.037, 0.5203, 0.9697], ["O", 0.148, 0.8214, 0.5534], ["Ba", 0.5321, 0.4347, 0.6433], ["Ba", 0.9284, 0.7606, 0.6904], ["Ba", 0.6085, 0.7973, 0.6471], ["Ba", 0.8439, 0.2299, 0.8824], ["O", 0.9935, 0.0032, 0.9668], ["Sc", 0.5975, 0.432, 0.8913], ["Ba", 0.7058, 0.0, 0.5867], ["Ba", 0.9983, 0.1967, 0.7507], ["O", 0.0673, 0.8647, 0.9053], ["Ba", 0.5586, 0.4452, 0.8287], ["O", 0.5053, 0.6827, 0.6903], ["O", 0.8363, 0.1819, 0.5527], ["O", 0.1438, 0.3135, 0.9681], ["O", 0.0823, 0.5408, 0.597], ["O", 0.8394, 0.8677, 0.6004], ["O", 0.6546, 0.6207, 0.8723], ["Sc", 0.6174, 0.9564, 0.9462], ["O", 0.7852, 0.6573, 0.6527], ["Ba", 0.2534, 0.8784, 0.9453], ["O", 0.5009, 0.0077, 0.9691], ["O", 0.3306, 0.3257, 0.8041], ["Ba", 0.398, 0.4433, 0.7124], ["Sc", 0.6994, 0.1524, 0.644], ["Ba", 0.5583, 0.1869, 0.7018], ["Ba", 0.1887, 0.1479, 0.8906], ["O", 0.339, 0.1619, 0.9675], ["O", 0.6306, 0.2777, 0.6557], ["O", 0.4614, 0.849, 0.9201], ["Sc", 0.1289, 0.1456, 0.81], ["O", 0.1349, 0.3855, 0.7139], ["Sc", 0.9709, 0.3356, 0.5822], ["O", 0.8441, 0.6737, 0.5518], ["O", 0.5314, 0.5005, 0.554], ["Ba", 0.5675, 0.2705, 0.5816], ["O", 0.7935, 0.4349, 0.8824], ["O", 0.0557, 0.2405, 0.603], ["O", 0.1312, 0.0412, 0.8415], ["O", 0.339, 0.1743, 0.5524], ["O", 0.7831, 0.0199, 0.92], ["O", 0.4844, 0.4972, 0.9683], ["O", 0.4634, 0.2814, 0.8637], ["O", 0.6784, 0.8197, 0.5527], ["Ba", 0.1029, 0.2024, 0.6492], ["O", 0.9111, 0.2672, 0.6624], ["O", 0.6389, 0.0321, 0.8521], ["O", 0.5303, 0.9818, 0.6234], ["Ba", 0.9229, 0.4923, 0.6376], ["O", 0.8208, 0.1623, 0.9677], ["Ba", 0.3284, 0.8168, 0.5879], ["Ba", 0.1212, 0.0627, 0.5818], ["O", 0.403, 0.3238, 0.9149], ["O", 0.6627, 0.8337, 0.9683], ["Ba", 0.9344, 0.7166, 0.8702], ["Ba", 0.6839, 0.9347, 0.7134], ["Sc", 0.5013, 0.3491, 0.9486], ["O", 0.9233, 0.9692, 0.721], ["O", 0.0368, 0.9397, 0.6525], ["Ba", 0.3158, 0.4569, 0.5855], ["O", 0.8028, 0.584, 0.5993], ["O", 0.3329, 0.6989, 0.9693], ["O", 0.806, 0.2202, 0.7235], ["O", 0.094, 0.8091, 0.6066], ["Ba", 0.8146, 0.7764, 0.9352], ["Ba", 0.7071, 0.1017, 0.8083], ["Ba", 0.2674, 0.6954, 0.699], ["O", 0.6731, 0.4994, 0.9261], ["Ba", 0.5976, 0.8355, 0.8835], ["O", 0.0552, 0.2849, 0.9144], ["Ba", 0.3217, 0.0283, 0.6466], ["Sc", 0.9768, 0.1617, 0.9461], ["O", 0.6573, 0.3306, 0.9689], ["Sc", 0.6972, 0.6792, 0.5799], ["O", 0.8684, 0.6668, 0.9691], ["O", 0.3586, 0.2219, 0.6127], ["O", 0.5082, 0.0129, 0.5541], ["O", 0.2923, 0.9317, 0.6996]]}, "definitions": "The barrier for holes is the channel's valence edge less the insulator's, and that for electrons is the insulator's conduction edge less the channel's. By our own rule, the glass's valence edge passes over one filled level for every 20 anions, which in oxides usually puts it 0.2 to 0.7 eV under the highest, and with nitrogen can put it further. Its conduction edge passes over up to as many empty levels that are spread over fewer than ten atoms.", "run_times": ["r²SCAN and HSE06 on the channel's crystal (8 atoms): 8 s on 16 vCPUs (Intel Xeon).", "melt, quench and vibrations of the glass with PET-MAD, 6 runs (99 atoms): 1,649 to 1,700 s each on 4 vCPUs (AMD EPYC).", "r²SCAN relaxation of the glass in the DFT code, 6 runs (99 atoms): 242 to 866 s each on 16 vCPUs (AMD EPYC).", "levels of the glass in the DFT code, once with HSE06 and twice with dielectric-dependent PBE0, 6 runs (99 atoms): 362 to 1,234 s each on 16 vCPUs (AMD EPYC, Intel Xeon).", "melt and quench of the insulator on the channel with PET-MAD, 10 runs (266 atoms): 662 to 1,592 s each on 16 vCPUs (AMD EPYC, Intel Xeon).", "r²SCAN relaxation of the stack in the DFT code, 10 runs (362 atoms): 300 to 549 s each on 16 vCPUs (AMD EPYC, Intel Xeon)."]}